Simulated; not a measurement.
{"material": "amorphous Ti₀.₉Ga₀.₁O₁.₉₅ on GaN", "family": "amorphous insulators on GaN and silicon carbide", "design": {"channel": "GaN", "host": "Ti", "guest": "Ga", "share": 0.1, "nitrogen": 0}, "what": "one periodic stack of amorphous Ti₀.₉Ga₀.₁O₁.₉₅ and GaN(0001), with two interfaces", "formula": "Ga124Ti34H18N120O83", "method": "Quenched from the melt with the learned potential PET-MAD, and partly relaxed in r²SCAN with the channel's inner planes held. The barriers use this stack's line-up, HSE06 edges for the channel, and dielectric-dependent PBE0 edges for the vibrating glass. The channel is two mirrored halves, whose backs are capped with hydrogen and face each other across a gap.", "check_against_measurements": {"summary": "Barriers for holes were compared with 18 photoemission values from three groups, mostly of simple oxides on GaN. A change of insulator within one group's values was 0.63 eV off, against 1.03 eV for predicting no change, but among the metal oxides alone it was hardly better than predicting no change. Barriers for electrons failed the same check (1.6 eV off, no better than no change), and oxynitrides, the interface's own dipole and the other properties are unchecked.", "properties": {"barrier for holes": {"bar": "missed, with an error in a change of 0.63 eV, where 0.5 was allowed and predicting no change gives 1.03", "least_change_taken_as_resolved": "0.65 eV"}}, "failed": {"barrier for electrons": "an error in a change of 1.63 eV, against a bar of 0.50 and 1.60 for predicting no change"}}, "known_limit": "Against 12 measured cases on GaN and SiC, ten of this method's conduction edges were within about 0.8 eV, as often high as low. MgO's was about 3 eV too low, and that of an oxide of Al and Ti 1.5 eV too high. So a change in the barrier for electrons between insulators was no better than predicting none.", "caveats": ["By our own rule, a cell is partly crystallised if its cations' strongest Bragg peak is over half a perfect crystal's. Glassy ones have 0.15 to 0.4 of it, and some lie between.", "The hybrid's gaps of these glasses can miss those of real films by about 2 eV either way. Silica's is 9.9 eV against a measured 8.9 (Afanas'ev and Stesmans, 2000), and MgO's barriers on GaN are 2.3 eV for holes and 0.1 for electrons, against a measured 1.2 and 2.8 (Supardan and colleagues, 2019)."], "against_photoemission": "This very pair wasn't compared. In the check's TiO₂ on GaN, the insulator's conduction edge over the channel's valence edge is 0.53 eV above one group's measured value, and the barrier for holes is 0.34 eV above one group's measured value. This design may miss by another amount.", "quench_ps": 13.8, "partly_crystallised": false, "strongest_bragg_peak_of_the_cations": 0.242, "barriers_ev": {"electrons": 0.718, "holes": 0.899}, "r2scan_gap_at_one_k_point_ev": 2.404, "largest_force_left_ev_angstrom": 0.05, "structure_from_learned_potential": {"lattice_angstrom": [[9.567, 5.524, 0.0], [-9.567, 5.524, 0.0], [0.0, 0.0, 46.137]], "sites_fractional": [["Ga", 0.0034, 0.5049, 0.6091], ["Ga", 0.169, 0.8392, 0.6081], ["Ga", 0.0032, 0.0041, 0.6061], ["Ga", 0.1714, 0.3405, 0.6086], ["Ga", 0.3403, 0.6718, 0.6069], ["Ga", 0.3335, 0.1712, 0.6095], ["Ga", 0.5043, 0.5033, 0.6082], ["Ga", 0.6689, 0.8375, 0.6059], ["Ga", 0.5032, 0.007, 0.6075], ["Ga", 0.6723, 0.341, 0.6101], ["Ga", 0.8358, 0.6732, 0.6067], ["Ga", 0.8384, 0.1715, 0.607], ["N", 0.1712, 0.6723, 0.5955], ["N", 0.3351, 0.006, 0.5945], ["N", 0.1695, 0.1726, 0.5941], ["N", 0.3385, 0.5044, 0.5936], ["N", 0.5041, 0.8419, 0.5933], ["N", 0.5029, 0.3336, 0.5952], ["N", 0.6668, 0.6691, 0.5931], ["N", 0.8364, 0.0043, 0.5934], ["N", 0.6706, 0.1741, 0.5946], ["N", 0.8367, 0.5053, 0.5944], ["N", 0.0033, 0.8366, 0.5931], ["N", 0.0061, 0.34, 0.5941], ["Ga", 0.1669, 0.6672, 0.5524], ["Ga", 0.3334, 0.0011, 0.5522], ["Ga", 0.1677, 0.168, 0.552], ["Ga", 0.3341, 0.5001, 0.5518], ["Ga", 0.5005, 0.8346, 0.5514], ["Ga", 0.5006, 0.3329, 0.5526], ["Ga", 0.6662, 0.6663, 0.5514], ["Ga", 0.8338, 0.0007, 0.5514], ["Ga", 0.6672, 0.1682, 0.5522], ["Ga", 0.8335, 0.5001, 0.5522], ["Ga", 0.0004, 0.8334, 0.5514], ["Ga", 0.0015, 0.3346, 0.5521], ["N", 0.0, 0.5, 0.538], ["N", 0.1667, 0.8333, 0.538], ["N", 0.0, 0.0, 0.538], ["N", 0.1667, 0.3333, 0.538], ["N", 0.3333, 0.6667, 0.538], ["N", 0.3333, 0.1667, 0.538], ["N", 0.5, 0.5, 0.538], ["N", 0.6667, 0.8333, 0.538], ["N", 0.5, 0.0, 0.538], ["N", 0.6667, 0.3333, 0.538], ["N", 0.8333, 0.6667, 0.538], ["N", 0.8333, 0.1667, 0.538], ["Ga", 0.0, 0.5, 0.4955], ["Ga", 0.1667, 0.8333, 0.4955], ["Ga", 0.0, 0.0, 0.4955], ["Ga", 0.1667, 0.3333, 0.4955], ["Ga", 0.3333, 0.6667, 0.4955], ["Ga", 0.3333, 0.1667, 0.4955], ["Ga", 0.5, 0.5, 0.4955], ["Ga", 0.6667, 0.8333, 0.4955], ["Ga", 0.5, 0.0, 0.4955], ["Ga", 0.6667, 0.3333, 0.4955], ["Ga", 0.8333, 0.6667, 0.4955], ["Ga", 0.8333, 0.1667, 0.4955], ["N", 0.1667, 0.6667, 0.4817], ["N", 0.3333, 1.0, 0.4817], ["N", 0.1667, 0.1667, 0.4817], ["N", 0.3333, 0.5, 0.4817], ["N", 0.5, 0.8333, 0.4817], ["N", 0.5, 0.3333, 0.4817], ["N", 0.6667, 0.6667, 0.4817], ["N", 0.8333, 1.0, 0.4817], ["N", 0.6667, 0.1667, 0.4817], ["N", 0.8333, 0.5, 0.4817], ["N", 0.0, 0.8333, 0.4817], ["N", 1.0, 0.3333, 0.4817], ["Ga", 0.1667, 0.6667, 0.4393], ["Ga", 0.3333, 1.0, 0.4393], ["Ga", 0.1667, 0.1667, 0.4393], ["Ga", 0.3333, 0.5, 0.4393], ["Ga", 0.5, 0.8333, 0.4393], ["Ga", 0.5, 0.3333, 0.4393], ["Ga", 0.6667, 0.6667, 0.4393], ["Ga", 0.8333, 1.0, 0.4393], ["Ga", 0.6667, 0.1667, 0.4393], ["Ga", 0.8333, 0.5, 0.4393], ["Ga", 0.0, 0.8333, 0.4393], ["Ga", 1.0, 0.3333, 0.4393], ["N", 0.0, 0.5, 0.4254], ["N", 0.1667, 0.8333, 0.4254], ["N", 0.0, 0.0, 0.4254], ["N", 0.1667, 0.3333, 0.4254], ["N", 0.3333, 0.6667, 0.4254], ["N", 0.3333, 0.1667, 0.4254], ["N", 0.5, 0.5, 0.4254], ["N", 0.6667, 0.8333, 0.4254], ["N", 0.5, 0.0, 0.4254], ["N", 0.6667, 0.3333, 0.4254], ["N", 0.8333, 0.6667, 0.4254], ["N", 0.8333, 0.1667, 0.4254], ["Ga", 0.0, 0.5, 0.383], ["Ga", 0.1667, 0.8333, 0.383], ["Ga", 0.0, 0.0, 0.383], ["Ga", 0.1667, 0.3333, 0.383], ["Ga", 0.3333, 0.6667, 0.383], ["Ga", 0.3333, 0.1667, 0.383], ["Ga", 0.5, 0.5, 0.383], ["Ga", 0.6667, 0.8333, 0.383], ["Ga", 0.5, 0.0, 0.383], ["Ga", 0.6667, 0.3333, 0.383], ["Ga", 0.8333, 0.6667, 0.383], ["Ga", 0.8333, 0.1667, 0.383], ["N", 0.1667, 0.6667, 0.3691], ["N", 0.3333, 1.0, 0.3691], ["N", 0.1667, 0.1667, 0.3691], ["N", 0.3333, 0.5, 0.3691], ["N", 0.5, 0.8333, 0.3691], ["N", 0.5, 0.3333, 0.3691], ["N", 0.6667, 0.6667, 0.3691], ["N", 0.8333, 1.0, 0.3691], ["N", 0.6667, 0.1667, 0.3691], ["N", 0.8333, 0.5, 0.3691], ["N", 0.0, 0.8333, 0.3691], ["N", 1.0, 0.3333, 0.3691], ["H", 0.3333, 1.0, 0.347], ["H", 0.1667, 0.1667, 0.347], ["H", 0.3333, 0.5, 0.347], ["H", 0.5, 0.8333, 0.347], ["H", 0.6667, 0.6667, 0.347], ["H", 0.6667, 0.1667, 0.347], ["H", 0.8333, 0.5, 0.347], ["H", 0.0, 0.8333, 0.347], ["H", 1.0, 0.3333, 0.347], ["Ga", 0.9925, 0.4955, 0.9994], ["Ga", 0.1618, 0.8299, 0.0011], ["Ga", 0.9931, 0.0017, 0.9999], ["Ga", 0.164, 0.3332, 0.0018], ["Ga", 0.3239, 0.6647, 0.0013], ["Ga", 0.3292, 0.167, 0.9992], ["Ga", 0.495, 0.5007, 0.0011], ["Ga", 0.6533, 0.834, 0.9992], ["Ga", 0.4935, 0.0031, 0.001], ["Ga", 0.664, 0.3371, 0.0], ["Ga", 0.827, 0.6664, 0.0004], ["Ga", 0.8263, 0.1632, 0.9975], ["N", 0.1562, 0.6602, 0.0148], ["N", 0.3262, 0.0007, 0.0141], ["N", 0.1627, 0.164, 0.014], ["N", 0.3297, 0.501, 0.015], ["N", 0.4888, 0.8344, 0.0149], ["N", 0.4956, 0.3333, 0.0141], ["N", 0.6613, 0.6707, 0.0136], ["N", 0.8238, 0.9972, 0.0133], ["N", 0.6654, 0.1703, 0.0134], ["N", 0.8294, 0.5012, 0.0141], ["N", 0.9948, 0.8343, 0.0127], ["N", 0.9932, 0.3276, 0.0131], ["Ga", 0.1653, 0.6653, 0.0565], ["Ga", 0.3327, 0.0005, 0.0563], ["Ga", 0.1667, 0.166, 0.0562], ["Ga", 0.3333, 0.5004, 0.0568], ["Ga", 0.4988, 0.8335, 0.0566], ["Ga", 0.4995, 0.3331, 0.0562], ["Ga", 0.666, 0.6677, 0.056], ["Ga", 0.8318, 0.9998, 0.0557], ["Ga", 0.6674, 0.1675, 0.0558], ["Ga", 0.8331, 0.5, 0.0562], ["Ga", 0.9993, 0.8337, 0.0558], ["Ga", 0.9985, 0.3321, 0.0557], ["N", 0.0, 0.5, 0.0702], ["N", 0.1667, 0.8333, 0.0702], ["N", 0.0, 0.0, 0.0702], ["N", 0.1667, 0.3333, 0.0702], ["N", 0.3333, 0.6667, 0.0702], ["N", 0.3333, 0.1667, 0.0702], ["N", 0.5, 0.5, 0.0702], ["N", 0.6667, 0.8333, 0.0702], ["N", 0.5, 0.0, 0.0702], ["N", 0.6667, 0.3333, 0.0702], ["N", 0.8333, 0.6667, 0.0702], ["N", 0.8333, 0.1667, 0.0702], ["Ga", 0.0, 0.5, 0.1126], ["Ga", 0.1667, 0.8333, 0.1126], ["Ga", 0.0, 0.0, 0.1126], ["Ga", 0.1667, 0.3333, 0.1126], ["Ga", 0.3333, 0.6667, 0.1126], ["Ga", 0.3333, 0.1667, 0.1126], ["Ga", 0.5, 0.5, 0.1126], ["Ga", 0.6667, 0.8333, 0.1126], ["Ga", 0.5, 0.0, 0.1126], ["Ga", 0.6667, 0.3333, 0.1126], ["Ga", 0.8333, 0.6667, 0.1126], ["Ga", 0.8333, 0.1667, 0.1126], ["N", 0.1667, 0.6667, 0.1265], ["N", 0.3333, 1.0, 0.1265], ["N", 0.1667, 0.1667, 0.1265], ["N", 0.3333, 0.5, 0.1265], ["N", 0.5, 0.8333, 0.1265], ["N", 0.5, 0.3333, 0.1265], ["N", 0.6667, 0.6667, 0.1265], ["N", 0.8333, 1.0, 0.1265], ["N", 0.6667, 0.1667, 0.1265], ["N", 0.8333, 0.5, 0.1265], ["N", 0.0, 0.8333, 0.1265], ["N", 1.0, 0.3333, 0.1265], ["Ga", 0.1667, 0.6667, 0.1689], ["Ga", 0.3333, 1.0, 0.1689], ["Ga", 0.1667, 0.1667, 0.1689], ["Ga", 0.3333, 0.5, 0.1689], ["Ga", 0.5, 0.8333, 0.1689], ["Ga", 0.5, 0.3333, 0.1689], ["Ga", 0.6667, 0.6667, 0.1689], ["Ga", 0.8333, 1.0, 0.1689], ["Ga", 0.6667, 0.1667, 0.1689], ["Ga", 0.8333, 0.5, 0.1689], ["Ga", 0.0, 0.8333, 0.1689], ["Ga", 1.0, 0.3333, 0.1689], ["N", 0.0, 0.5, 0.1828], ["N", 0.1667, 0.8333, 0.1828], ["N", 0.0, 0.0, 0.1828], ["N", 0.1667, 0.3333, 0.1828], ["N", 0.3333, 0.6667, 0.1828], ["N", 0.3333, 0.1667, 0.1828], ["N", 0.5, 0.5, 0.1828], ["N", 0.6667, 0.8333, 0.1828], ["N", 0.5, 0.0, 0.1828], ["N", 0.6667, 0.3333, 0.1828], ["N", 0.8333, 0.6667, 0.1828], ["N", 0.8333, 0.1667, 0.1828], ["Ga", 0.0, 0.5, 0.2252], ["Ga", 0.1667, 0.8333, 0.2252], ["Ga", 0.0, 0.0, 0.2252], ["Ga", 0.1667, 0.3333, 0.2252], ["Ga", 0.3333, 0.6667, 0.2252], ["Ga", 0.3333, 0.1667, 0.2252], ["Ga", 0.5, 0.5, 0.2252], ["Ga", 0.6667, 0.8333, 0.2252], ["Ga", 0.5, 0.0, 0.2252], ["Ga", 0.6667, 0.3333, 0.2252], ["Ga", 0.8333, 0.6667, 0.2252], ["Ga", 0.8333, 0.1667, 0.2252], ["N", 0.1667, 0.6667, 0.239], ["N", 0.3333, 1.0, 0.239], ["N", 0.1667, 0.1667, 0.239], ["N", 0.3333, 0.5, 0.239], ["N", 0.5, 0.8333, 0.239], ["N", 0.5, 0.3333, 0.239], ["N", 0.6667, 0.6667, 0.239], ["N", 0.8333, 1.0, 0.239], ["N", 0.6667, 0.1667, 0.239], ["N", 0.8333, 0.5, 0.239], ["N", 0.0, 0.8333, 0.239], ["N", 1.0, 0.3333, 0.239], ["H", 0.3333, 1.0, 0.2612], ["H", 0.1667, 0.1667, 0.2612], ["H", 0.3333, 0.5, 0.2612], ["H", 0.5, 0.8333, 0.2612], ["H", 0.6667, 0.6667, 0.2612], ["H", 0.6667, 0.1667, 0.2612], ["H", 0.8333, 0.5, 0.2612], ["H", 0.0, 0.8333, 0.2612], ["H", 1.0, 0.3333, 0.2612], ["O", 0.22, 0.9065, 0.9104], ["O", 0.0856, 0.8994, 0.8568], ["O", 0.8797, 0.7386, 0.7885], ["Ti", 0.1061, 0.2993, 0.8781], ["Ga", 0.6413, 0.1759, 0.8354], ["Ti", 0.9692, 0.464, 0.8333], ["O", 0.4986, 0.0256, 0.6472], ["O", 0.1452, 0.46, 0.743], ["Ti", 0.2169, 0.6618, 0.7405], ["O", 0.9439, 0.377, 0.6982], ["O", 0.1416, 0.9099, 0.8032], ["O", 0.6544, 0.6985, 0.7504], ["Ti", 0.5557, 0.563, 0.7193], ["Ti", 0.1479, 0.9993, 0.8935], ["O", 0.7669, 0.6323, 0.8986], ["O", 0.0391, 0.6502, 0.8099], ["O", 0.7062, 0.3708, 0.6509], ["Ti", 0.7053, 0.1013, 0.7347], ["O", 0.2169, 0.8359, 0.7515], ["O", 0.9499, 0.9272, 0.9062], ["O", 0.1557, 0.1773, 0.9127], ["O", 0.6239, 0.6927, 0.9234], ["O", 0.9598, 0.6092, 0.8591], ["O", 0.5047, 0.8592, 0.6931], ["Ti", 0.6258, 0.6755, 0.8335], ["O", 0.4851, 0.5548, 0.8088], ["O", 0.0243, 0.5954, 0.7546], ["Ga", 0.8491, 0.032, 0.8373], ["Ti", 0.5166, 0.7264, 0.6713], ["Ti", 0.1311, 0.0859, 0.7857], ["O", 0.5161, 0.4816, 0.6478], ["O", 0.8233, 0.6906, 0.6461], ["O", 0.304, 0.1739, 0.6505], ["Ti", 0.9464, 0.0882, 0.9283], ["O", 0.1932, 0.3324, 0.9628], ["O", 0.7551, 0.9712, 0.9125], ["Ti", 0.4462, 0.4462, 0.8806], ["Ti", 0.9463, 0.0197, 0.7218], ["Ti", 0.8263, 0.3019, 0.669], ["O", 0.5767, 0.4093, 0.8637], ["O", 0.1732, 0.8048, 0.9627], ["O", 0.35, 0.1885, 0.9583], ["Ti", 0.6285, 0.0096, 0.9373], ["O", 0.4584, 0.0974, 0.8285], ["Ga", 0.0324, 0.5627, 0.6855], ["O", 0.3788, 0.7034, 0.761], ["O", 0.9956, 0.1402, 0.8613], ["O", 0.2887, 0.2904, 0.7049], ["O", 0.9534, 0.4499, 0.961], ["O", 0.4942, 0.3552, 0.9166], ["O", 0.0037, 0.9886, 0.6459], ["O", 0.7948, 0.6408, 0.9609], ["O", 0.9915, 0.4889, 0.6483], ["Ti", 0.3457, 0.3653, 0.669], ["O", 0.9321, 0.0039, 0.8039], ["O", 0.3092, 0.6484, 0.9613], ["O", 0.5199, 0.0422, 0.7415], ["Ti", 0.453, 0.68, 0.9368], ["O", 0.8036, 0.261, 0.7514], ["O", 0.4211, 0.5588, 0.6932], ["O", 0.7867, 0.9916, 0.7488], ["O", 0.3287, 0.0185, 0.6983], ["Ti", 0.5198, 0.2109, 0.9375], ["Ti", 0.6587, 0.5464, 0.9369], ["O", 0.2832, 0.1106, 0.7592], ["Ti", 0.3391, 0.0141, 0.7395], ["Ti", 0.7626, 0.4968, 0.873], ["Ti", 0.1697, 0.0003, 0.6691], ["Ti", 0.7227, 0.5372, 0.673], ["O", 0.434, 0.8151, 0.9184], ["O", 0.7609, 0.8584, 0.8571], ["O", 0.8142, 0.9731, 0.6928], ["O", 0.239, 0.167, 0.8173], ["O", 0.6573, 0.8022, 0.8007], ["O", 0.9797, 0.3875, 0.8005], ["Ti", 0.7658, 0.8143, 0.8959], ["Ti", 0.4963, 0.0138, 0.6847], ["O", 0.5272, 0.6284, 0.867], ["O", 0.4928, 0.5047, 0.9608], ["O", 0.0608, 0.4187, 0.8594], ["O", 0.0197, 0.9286, 0.696], ["O", 0.5917, 0.438, 0.7041], ["Ti", 0.8411, 0.8619, 0.6687], ["O", 0.9792, 0.03, 0.9607], ["O", 0.7192, 0.075, 0.8282], ["O", 0.5969, 0.1316, 0.9141], ["O", 0.2004, 0.6738, 0.7024], ["O", 0.388, 0.6868, 0.6452], ["O", 0.6874, 0.6944, 0.69], ["O", 0.1156, 0.6064, 0.915], ["O", 0.6795, 0.1522, 0.6956], ["Ti", 0.4966, 0.6427, 0.7748], ["O", 0.0401, 0.199, 0.7197], ["O", 0.7956, 0.1264, 0.957], ["O", 0.9942, 0.2825, 0.9136], ["O", 0.2125, 0.3625, 0.6478], ["O", 0.8105, 0.4211, 0.9039], ["Ti", 0.2144, 0.3362, 0.7373], ["O", 0.1695, 0.8689, 0.648], ["Ti", 0.8134, 0.868, 0.7762], ["Ti", 0.9687, 0.7431, 0.8341], ["Ti", 0.2775, 0.0496, 0.8358], ["O", 0.6798, 0.8372, 0.646], ["O", 0.7745, 0.3588, 0.8422], ["Ti", 0.308, 0.3251, 0.9382], ["O", 0.2826, 0.3572, 0.8633], ["O", 0.649, 0.3505, 0.9593], ["O", 0.3522, 0.4862, 0.9146], ["O", 0.9952, 0.9433, 0.7546], ["O", 0.7727, 0.6416, 0.8389], ["O", 0.504, 0.0453, 0.9617], ["O", 0.1497, 0.2454, 0.771], ["Ga", 0.973, 0.4069, 0.7617], ["Ti", 0.2404, 0.7714, 0.9312], ["O", 0.8766, 0.5822, 0.6919], ["Ti", 0.9642, 0.4359, 0.9232], ["Ti", 0.045, 0.7543, 0.7771], ["O", 0.8501, 0.188, 0.6462], ["O", 0.412, 0.4823, 0.7491], ["O", 0.5935, 0.8397, 0.9615], ["O", 0.3001, 0.1184, 0.8726]]}, "structure_after_r2scan": {"lattice_angstrom": [[9.567, 5.524, 0.0], [-9.567, 5.524, 0.0], [0.0, 0.0, 46.137]], "sites_fractional": [["Ga", 0.0032, 0.5005, 0.6097], ["Ga", 0.1685, 0.8357, 0.6078], ["Ga", 0.0028, 0.0013, 0.6069], ["Ga", 0.1709, 0.3365, 0.6088], ["Ga", 0.3399, 0.6677, 0.6071], ["Ga", 0.3331, 0.1667, 0.6092], ["Ga", 0.5031, 0.4994, 0.6082], ["Ga", 0.6686, 0.8343, 0.6064], ["Ga", 0.5021, 0.0028, 0.6071], ["Ga", 0.6726, 0.3377, 0.61], ["Ga", 0.8359, 0.6707, 0.6071], ["Ga", 0.8378, 0.1683, 0.607], ["N", 0.1707, 0.6686, 0.5957], ["N", 0.3343, 0.0024, 0.5943], ["N", 0.169, 0.1689, 0.5943], ["N", 0.3374, 0.5002, 0.5936], ["N", 0.5038, 0.8378, 0.5935], ["N", 0.5028, 0.3306, 0.5953], ["N", 0.6667, 0.6662, 0.5934], ["N", 0.8359, 0.0009, 0.5937], ["N", 0.6699, 0.1709, 0.5947], ["N", 0.8374, 0.5031, 0.5948], ["N", 0.003, 0.8345, 0.5933], ["N", 0.0056, 0.3363, 0.5942], ["Ga", 0.1667, 0.6666, 0.5525], ["Ga", 0.3333, 0.0008, 0.552], ["Ga", 0.1673, 0.1675, 0.5521], ["Ga", 0.3338, 0.4995, 0.5518], ["Ga", 0.5005, 0.834, 0.5515], ["Ga", 0.5005, 0.3326, 0.5526], ["Ga", 0.6663, 0.6661, 0.5516], ["Ga", 0.8338, 0.0003, 0.5516], ["Ga", 0.6671, 0.1679, 0.5522], ["Ga", 0.8338, 0.5001, 0.5524], ["Ga", 0.0002, 0.8333, 0.5515], ["Ga", 0.0015, 0.3342, 0.5522], ["N", 0.0, 0.5, 0.538], ["N", 0.1667, 0.8333, 0.538], ["N", 0.0, 0.0, 0.538], ["N", 0.1667, 0.3333, 0.538], ["N", 0.3333, 0.6667, 0.538], ["N", 0.3333, 0.1667, 0.538], ["N", 0.5, 0.5, 0.538], ["N", 0.6667, 0.8333, 0.538], ["N", 0.5, 0.0, 0.538], ["N", 0.6667, 0.3333, 0.538], ["N", 0.8333, 0.6667, 0.538], ["N", 0.8333, 0.1667, 0.538], ["Ga", 0.0, 0.5, 0.4955], ["Ga", 0.1667, 0.8333, 0.4955], ["Ga", 0.0, 0.0, 0.4955], ["Ga", 0.1667, 0.3333, 0.4955], ["Ga", 0.3333, 0.6667, 0.4955], ["Ga", 0.3333, 0.1667, 0.4955], ["Ga", 0.5, 0.5, 0.4955], ["Ga", 0.6667, 0.8333, 0.4955], ["Ga", 0.5, 0.0, 0.4955], ["Ga", 0.6667, 0.3333, 0.4955], ["Ga", 0.8333, 0.6667, 0.4955], ["Ga", 0.8333, 0.1667, 0.4955], ["N", 0.1667, 0.6667, 0.4817], ["N", 0.3333, 1.0, 0.4817], ["N", 0.1667, 0.1667, 0.4817], ["N", 0.3333, 0.5, 0.4817], ["N", 0.5, 0.8333, 0.4817], ["N", 0.5, 0.3333, 0.4817], ["N", 0.6667, 0.6667, 0.4817], ["N", 0.8333, 1.0, 0.4817], ["N", 0.6667, 0.1667, 0.4817], ["N", 0.8333, 0.5, 0.4817], ["N", 0.0, 0.8333, 0.4817], ["N", 1.0, 0.3333, 0.4817], ["Ga", 0.1667, 0.6667, 0.4393], ["Ga", 0.3333, 1.0, 0.4393], ["Ga", 0.1667, 0.1667, 0.4393], ["Ga", 0.3333, 0.5, 0.4393], ["Ga", 0.5, 0.8333, 0.4393], ["Ga", 0.5, 0.3333, 0.4393], ["Ga", 0.6667, 0.6667, 0.4393], ["Ga", 0.8333, 1.0, 0.4393], ["Ga", 0.6667, 0.1667, 0.4393], ["Ga", 0.8333, 0.5, 0.4393], ["Ga", 0.0, 0.8333, 0.4393], ["Ga", 1.0, 0.3333, 0.4393], ["N", 0.0, 0.5, 0.4254], ["N", 0.1667, 0.8333, 0.4254], ["N", 0.0, 0.0, 0.4254], ["N", 0.1667, 0.3333, 0.4254], ["N", 0.3333, 0.6667, 0.4254], ["N", 0.3333, 0.1667, 0.4254], ["N", 0.5, 0.5, 0.4254], ["N", 0.6667, 0.8333, 0.4254], ["N", 0.5, 0.0, 0.4254], ["N", 0.6667, 0.3333, 0.4254], ["N", 0.8333, 0.6667, 0.4254], ["N", 0.8333, 0.1667, 0.4254], ["Ga", 0.0, 0.5, 0.383], ["Ga", 0.1667, 0.8333, 0.383], ["Ga", 0.0, 0.0, 0.383], ["Ga", 0.1667, 0.3333, 0.383], ["Ga", 0.3333, 0.6667, 0.383], ["Ga", 0.3333, 0.1667, 0.383], ["Ga", 0.5, 0.5, 0.383], ["Ga", 0.6667, 0.8333, 0.383], ["Ga", 0.5, 0.0, 0.383], ["Ga", 0.6667, 0.3333, 0.383], ["Ga", 0.8333, 0.6667, 0.383], ["Ga", 0.8333, 0.1667, 0.383], ["N", 0.1667, 0.6667, 0.3691], ["N", 0.3333, 1.0, 0.3691], ["N", 0.1667, 0.1667, 0.3691], ["N", 0.3333, 0.5, 0.3691], ["N", 0.5, 0.8333, 0.3691], ["N", 0.5, 0.3333, 0.3691], ["N", 0.6667, 0.6667, 0.3691], ["N", 0.8333, 1.0, 0.3691], ["N", 0.6667, 0.1667, 0.3691], ["N", 0.8333, 0.5, 0.3691], ["N", 0.0, 0.8333, 0.3691], ["N", 1.0, 0.3333, 0.3691], ["H", 0.3333, 1.0, 0.347], ["H", 0.1667, 0.1667, 0.347], ["H", 0.3333, 0.5, 0.347], ["H", 0.5, 0.8333, 0.347], ["H", 0.6667, 0.6667, 0.347], ["H", 0.6667, 0.1667, 0.347], ["H", 0.8333, 0.5, 0.347], ["H", 0.0, 0.8333, 0.347], ["H", 1.0, 0.3333, 0.347], ["Ga", 0.9962, 0.4944, 0.9991], ["Ga", 0.1637, 0.828, 0.0011], ["Ga", 0.9967, 0.002, 0.0006], ["Ga", 0.1674, 0.3325, 0.0017], ["Ga", 0.3277, 0.6647, 0.0012], ["Ga", 0.333, 0.167, 0.9992], ["Ga", 0.4992, 0.5007, 0.0006], ["Ga", 0.6589, 0.8318, 0.0002], ["Ga", 0.4971, 0.0024, 0.0006], ["Ga", 0.6665, 0.336, 1.0], ["Ga", 0.8298, 0.6658, 0.0005], ["Ga", 0.8282, 0.162, 0.9978], ["N", 0.1598, 0.6589, 0.0148], ["N", 0.329, 0.9994, 0.0137], ["N", 0.1669, 0.1643, 0.0142], ["N", 0.3336, 0.5011, 0.0147], ["N", 0.4936, 0.8344, 0.0144], ["N", 0.499, 0.3335, 0.014], ["N", 0.6645, 0.6684, 0.0142], ["N", 0.8272, 0.9971, 0.0137], ["N", 0.667, 0.1696, 0.0134], ["N", 0.833, 0.5003, 0.0137], ["N", 0.9975, 0.8337, 0.0129], ["N", 0.9962, 0.3267, 0.0131], ["Ga", 0.1656, 0.665, 0.0566], ["Ga", 0.333, 0.0004, 0.0561], ["Ga", 0.1673, 0.1663, 0.0563], ["Ga", 0.3338, 0.5005, 0.0566], ["Ga", 0.4992, 0.8336, 0.0564], ["Ga", 0.4999, 0.3333, 0.0561], ["Ga", 0.6663, 0.6672, 0.0563], ["Ga", 0.8322, 0.9999, 0.056], ["Ga", 0.6674, 0.1674, 0.0559], ["Ga", 0.8335, 0.4999, 0.056], ["Ga", 0.9996, 0.8335, 0.0559], ["Ga", 0.9989, 0.3321, 0.0557], ["N", 0.0, 0.5, 0.0702], ["N", 0.1667, 0.8333, 0.0702], ["N", 0.0, 0.0, 0.0702], ["N", 0.1667, 0.3333, 0.0702], ["N", 0.3333, 0.6667, 0.0702], ["N", 0.3333, 0.1667, 0.0702], ["N", 0.5, 0.5, 0.0702], ["N", 0.6667, 0.8333, 0.0702], ["N", 0.5, 0.0, 0.0702], ["N", 0.6667, 0.3333, 0.0702], ["N", 0.8333, 0.6667, 0.0702], ["N", 0.8333, 0.1667, 0.0702], ["Ga", 0.0, 0.5, 0.1126], ["Ga", 0.1667, 0.8333, 0.1126], ["Ga", 0.0, 0.0, 0.1126], ["Ga", 0.1667, 0.3333, 0.1126], ["Ga", 0.3333, 0.6667, 0.1126], ["Ga", 0.3333, 0.1667, 0.1126], ["Ga", 0.5, 0.5, 0.1126], ["Ga", 0.6667, 0.8333, 0.1126], ["Ga", 0.5, 0.0, 0.1126], ["Ga", 0.6667, 0.3333, 0.1126], ["Ga", 0.8333, 0.6667, 0.1126], ["Ga", 0.8333, 0.1667, 0.1126], ["N", 0.1667, 0.6667, 0.1265], ["N", 0.3333, 1.0, 0.1265], ["N", 0.1667, 0.1667, 0.1265], ["N", 0.3333, 0.5, 0.1265], ["N", 0.5, 0.8333, 0.1265], ["N", 0.5, 0.3333, 0.1265], ["N", 0.6667, 0.6667, 0.1265], ["N", 0.8333, 1.0, 0.1265], ["N", 0.6667, 0.1667, 0.1265], ["N", 0.8333, 0.5, 0.1265], ["N", 0.0, 0.8333, 0.1265], ["N", 1.0, 0.3333, 0.1265], ["Ga", 0.1667, 0.6667, 0.1689], ["Ga", 0.3333, 1.0, 0.1689], ["Ga", 0.1667, 0.1667, 0.1689], ["Ga", 0.3333, 0.5, 0.1689], ["Ga", 0.5, 0.8333, 0.1689], ["Ga", 0.5, 0.3333, 0.1689], ["Ga", 0.6667, 0.6667, 0.1689], ["Ga", 0.8333, 1.0, 0.1689], ["Ga", 0.6667, 0.1667, 0.1689], ["Ga", 0.8333, 0.5, 0.1689], ["Ga", 0.0, 0.8333, 0.1689], ["Ga", 1.0, 0.3333, 0.1689], ["N", 0.0, 0.5, 0.1828], ["N", 0.1667, 0.8333, 0.1828], ["N", 0.0, 0.0, 0.1828], ["N", 0.1667, 0.3333, 0.1828], ["N", 0.3333, 0.6667, 0.1828], ["N", 0.3333, 0.1667, 0.1828], ["N", 0.5, 0.5, 0.1828], ["N", 0.6667, 0.8333, 0.1828], ["N", 0.5, 0.0, 0.1828], ["N", 0.6667, 0.3333, 0.1828], ["N", 0.8333, 0.6667, 0.1828], ["N", 0.8333, 0.1667, 0.1828], ["Ga", 0.0, 0.5, 0.2252], ["Ga", 0.1667, 0.8333, 0.2252], ["Ga", 0.0, 0.0, 0.2252], ["Ga", 0.1667, 0.3333, 0.2252], ["Ga", 0.3333, 0.6667, 0.2252], ["Ga", 0.3333, 0.1667, 0.2252], ["Ga", 0.5, 0.5, 0.2252], ["Ga", 0.6667, 0.8333, 0.2252], ["Ga", 0.5, 0.0, 0.2252], ["Ga", 0.6667, 0.3333, 0.2252], ["Ga", 0.8333, 0.6667, 0.2252], ["Ga", 0.8333, 0.1667, 0.2252], ["N", 0.1667, 0.6667, 0.239], ["N", 0.3333, 1.0, 0.239], ["N", 0.1667, 0.1667, 0.239], ["N", 0.3333, 0.5, 0.239], ["N", 0.5, 0.8333, 0.239], ["N", 0.5, 0.3333, 0.239], ["N", 0.6667, 0.6667, 0.239], ["N", 0.8333, 1.0, 0.239], ["N", 0.6667, 0.1667, 0.239], ["N", 0.8333, 0.5, 0.239], ["N", 0.0, 0.8333, 0.239], ["N", 1.0, 0.3333, 0.239], ["H", 0.3333, 1.0, 0.2612], ["H", 0.1667, 0.1667, 0.2612], ["H", 0.3333, 0.5, 0.2612], ["H", 0.5, 0.8333, 0.2612], ["H", 0.6667, 0.6667, 0.2612], ["H", 0.6667, 0.1667, 0.2612], ["H", 0.8333, 0.5, 0.2612], ["H", 0.0, 0.8333, 0.2612], ["H", 1.0, 0.3333, 0.2612], ["O", 0.2561, 0.9243, 0.9159], ["O", 0.1346, 0.8912, 0.8612], ["O", 0.8584, 0.6827, 0.7769], ["Ti", 0.1137, 0.2852, 0.8762], ["Ga", 0.6608, 0.1582, 0.838], ["Ti", 0.9633, 0.4315, 0.8299], ["O", 0.4882, 0.0046, 0.6467], ["O", 0.1453, 0.4211, 0.7449], ["Ti", 0.215, 0.6215, 0.7421], ["O", 0.9363, 0.3565, 0.6992], ["O", 0.115, 0.8558, 0.8036], ["O", 0.6453, 0.6746, 0.7496], ["Ti", 0.5534, 0.5415, 0.719], ["Ti", 0.174, 0.0005, 0.897], ["O", 0.8039, 0.6379, 0.9011], ["O", 0.0283, 0.6078, 0.8095], ["O", 0.7079, 0.3638, 0.6508], ["Ti", 0.7005, 0.0468, 0.7295], ["O", 0.21, 0.7923, 0.7524], ["O", 0.9761, 0.9283, 0.908], ["O", 0.1725, 0.1757, 0.9141], ["O", 0.6156, 0.6634, 0.9159], ["O", 0.9843, 0.5872, 0.8618], ["O", 0.5102, 0.8402, 0.6929], ["Ti", 0.6282, 0.6267, 0.8343], ["O", 0.5016, 0.5082, 0.8081], ["O", 0.0181, 0.5496, 0.7538], ["Ga", 0.8639, 0.0024, 0.8379], ["Ti", 0.5141, 0.7037, 0.6709], ["Ti", 0.1355, 0.0455, 0.7869], ["O", 0.5132, 0.4789, 0.6479], ["O", 0.827, 0.6889, 0.6466], ["O", 0.3048, 0.1628, 0.6503], ["Ti", 0.9644, 0.0864, 0.9277], ["O", 0.2038, 0.3333, 0.963], ["O", 0.7725, 0.965, 0.9143], ["Ti", 0.4558, 0.4751, 0.8815], ["Ti", 0.9487, 0.9941, 0.7236], ["Ti", 0.817, 0.285, 0.6696], ["O", 0.6099, 0.474, 0.8617], ["O", 0.1646, 0.7867, 0.9631], ["O", 0.362, 0.1911, 0.9587], ["Ti", 0.6375, 0.0094, 0.9363], ["O", 0.4779, 0.0767, 0.8328], ["Ga", 0.0357, 0.541, 0.686], ["O", 0.3729, 0.662, 0.7645], ["O", 0.0109, 0.1159, 0.8623], ["O", 0.2905, 0.2659, 0.7042], ["O", 0.966, 0.4463, 0.9604], ["O", 0.5091, 0.3555, 0.9158], ["O", 0.0022, 0.9843, 0.6468], ["O", 0.7953, 0.6418, 0.9612], ["O", 0.9934, 0.474, 0.6487], ["Ti", 0.3442, 0.3521, 0.6686], ["O", 0.9346, 0.9636, 0.8048], ["O", 0.3204, 0.6563, 0.961], ["O", 0.5161, 0.994, 0.7388], ["Ti", 0.4733, 0.6837, 0.9377], ["O", 0.798, 0.204, 0.7472], ["O", 0.4168, 0.5378, 0.6941], ["O", 0.7853, 0.9508, 0.7498], ["O", 0.3219, 0.9902, 0.699], ["Ti", 0.5256, 0.2097, 0.9365], ["Ti", 0.6683, 0.5367, 0.9361], ["O", 0.293, 0.0652, 0.7629], ["Ti", 0.3367, 0.9695, 0.7398], ["Ti", 0.797, 0.5082, 0.8738], ["Ti", 0.1692, 0.9908, 0.6693], ["Ti", 0.7324, 0.5325, 0.6735], ["O", 0.4538, 0.8178, 0.9193], ["O", 0.7715, 0.8368, 0.8605], ["O", 0.8084, 0.9632, 0.6956], ["O", 0.2394, 0.127, 0.8194], ["O", 0.6625, 0.7598, 0.8019], ["O", 0.9523, 0.3421, 0.7977], ["Ti", 0.789, 0.8112, 0.8978], ["Ti", 0.4889, 0.9893, 0.684], ["O", 0.5026, 0.6281, 0.8596], ["O", 0.5035, 0.5063, 0.9602], ["O", 0.0667, 0.3926, 0.8549], ["O", 0.014, 0.9099, 0.6956], ["O", 0.6014, 0.4257, 0.7035], ["Ti", 0.838, 0.8555, 0.669], ["O", 0.9894, 0.0351, 0.9616], ["O", 0.7441, 0.063, 0.8322], ["O", 0.6093, 0.1318, 0.914], ["O", 0.2041, 0.6394, 0.7039], ["O", 0.3854, 0.671, 0.6453], ["O", 0.6873, 0.6815, 0.6902], ["O", 0.1311, 0.6073, 0.9151], ["O", 0.6696, 0.1296, 0.6936], ["Ti", 0.4985, 0.6076, 0.7762], ["O", 0.0421, 0.1728, 0.7221], ["O", 0.7938, 0.124, 0.958], ["O", 0.007, 0.2781, 0.9124], ["O", 0.209, 0.3488, 0.6483], ["O", 0.8237, 0.4171, 0.9046], ["Ti", 0.2218, 0.3044, 0.7384], ["O", 0.1664, 0.8606, 0.6479], ["Ti", 0.8119, 0.8281, 0.7756], ["Ti", 0.0123, 0.7336, 0.837], ["Ti", 0.3047, 0.0443, 0.8421], ["O", 0.6793, 0.829, 0.6466], ["O", 0.7752, 0.3466, 0.8439], ["Ti", 0.3176, 0.3263, 0.9381], ["O", 0.2965, 0.3519, 0.8652], ["O", 0.6555, 0.3479, 0.959], ["O", 0.3546, 0.4867, 0.9154], ["O", 0.0032, 0.9212, 0.7553], ["O", 0.8283, 0.663, 0.8377], ["O", 0.5064, 0.0324, 0.9609], ["O", 0.1668, 0.2099, 0.7719], ["Ga", 0.9607, 0.3581, 0.7578], ["Ti", 0.2539, 0.765, 0.9339], ["O", 0.8866, 0.5738, 0.6915], ["Ti", 0.9807, 0.4338, 0.9229], ["Ti", 0.0287, 0.7057, 0.7754], ["O", 0.8433, 0.1748, 0.6464], ["O", 0.4156, 0.4503, 0.7494], ["O", 0.612, 0.8229, 0.9612], ["O", 0.3288, 0.1275, 0.8763]]}, "definitions": "The barrier for holes is the channel's valence edge less the insulator's, and that for electrons is the insulator's conduction edge less the channel's. By our own rule, the glass's valence edge passes over one filled level for every 20 anions, which in oxides usually puts it 0.2 to 0.7 eV under the highest, and with nitrogen can put it further. Its conduction edge passes over up to as many empty levels that are spread over fewer than ten atoms.", "run_times": ["r²SCAN and HSE06 on the channel's crystal (4 atoms): 11 s on 16 vCPUs (Intel Xeon).", "melt, quench and vibrations of the glass with PET-MAD, 6 runs (106 atoms): 951 to 2,328 s each on 4 vCPUs (AMD EPYC, Intel Xeon).", "r²SCAN relaxation of the glass in the DFT code, 6 runs (106 atoms): 289 to 1,192 s each on 16 vCPUs (AMD EPYC, Intel Xeon).", "levels of the glass in the DFT code, once with HSE06 and twice with dielectric-dependent PBE0, 6 runs (106 atoms): 273 to 682 s each on 16 vCPUs (AMD EPYC, Intel Xeon).", "melt and quench of the insulator on the channel with PET-MAD, 10 runs (289 atoms): 696 to 1,691 s each on 16 vCPUs (AMD EPYC, Intel Xeon).", "r²SCAN relaxation of the stack in the DFT code, 10 runs (379 atoms): 372 to 1,015 s each on 16 vCPUs (AMD EPYC, Intel Xeon)."]}